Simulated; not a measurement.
{"formula": "NaCo2Mo2O10H3", "space_group": "C2/m", "property": "magnetic ordering temperature, exchange couplings and magnons", "method": {"name": "r²SCAN+U (U = 2.3 eV on Co and 2.7 eV on Mo) fit to collinear orders' energies, with a classical Monte Carlo", "program": "The DFT code and UppASD 6.0.2", "known_error": "On oxides and fluorides with a U it was mostly too low, and came within a quarter of the measured ordering temperature for 7 of 9 in our first test but only 1 of 11 in a second, where it gave 0.1 to 2 times the measured one, and it was far too high for a ferromagnetic iodide."}, "notes": ["The couplings are from the energies of collinear orders, with the relaxed crystal held. 14 runs were made, in cells of up to 36 atoms. The k-meshes have 24 to 48 points.", "The Curie–Weiss temperature is much rougher than an ordering temperature, and can have the wrong sign where couplings compete.", "A coupling's neighbours are the number of such pairs that an atom of its first site has, on average.", "With the same couplings, quantum spins S would have mean-field and Curie–Weiss temperatures (S + 1)/S times as large as these classical ones.", "With a U the couplings and magnons may still be too strong. Classical spins order too low, which can hide that in the temperature.", "The remaining notes are on the crystal's structure and ground state.", "In our tests on oxides, the gap in r²SCAN with a U missed measured ones by 0.5 eV on average, and was about as often too wide as too narrow.", "r²SCAN+U can choose the wrong magnetic order, or give one to a crystal that really has none."], "caution": "Some of these results are doubtful; see the notes after them.", "values": {"neel_temperature_K": null, "mean_field_temperature_K": 13, "curie_weiss_temperature_K": -12, "model_keeps_the_order": true, "magnon_bandwidth_meV": 2.6, "fastest_magnon_speed_km_per_s": 1.5, "mean_spins_with_what_they_induce_μB": {"Co": 3.0}, "chief_couplings": [{"pair": "Co–Co", "distance_Å": 3.18, "neighbours": 2, "spins": "parallel", "J_meV": 0.18}, {"pair": "Co–Co", "distance_Å": 4.64, "neighbours": 2, "spins": "opposed", "J_meV": -1.35}, {"pair": "Co–Co", "distance_Å": 5.62, "neighbours": 2, "spins": "opposed", "J_meV": -0.22}, {"pair": "Co–Co", "distance_Å": 5.62, "neighbours": 2, "spins": "opposed", "J_meV": -0.04}, {"pair": "Co–Co", "distance_Å": 6.35, "neighbours": 2, "spins": "parallel", "J_meV": -0.12}]}, "structure": {"cell": {"a": 9.272, "b": 6.355, "c": 7.626, "beta": 115.71}, "sites": [["Na", "2a", 0, 0, 0], ["Co", "4f", 0.25, 0.25, 0.5], ["Mo", "4i", 0.4192, 0, 0.212], ["O", "4i", 0.1453, 0, 0.5812], ["O", "4i", 0.2617, 0, 0.9812], ["O", "4i", 0.3307, 0, 0.3832], ["O", "8j", 0.0398, 0.2742, 0.2409], ["H", "2c", 0, 0, 0.5], ["H", "4i", 0.178, 0, 0.7217]], "relaxed_in": "r²SCAN+U (U = 2.3 eV on Co and 2.7 eV on Mo)", "starting_structure": "a calculated one from the Open Quantum Materials Database"}, "ground_state": {"method": "r²SCAN+U", "program": "dft", "energy_above_hull_meV_per_atom": 0, "magnetic_order": "antiferromagnetic"}, "notes_on_the_results": {"notes": ["They are fitted to E = −Σ J e·e over pairs of unit vectors, so a positive J favours parallel spins. There are 6 couplings, out to 7.0 Å, which take in those of longer bonds. Of the couplings, 1 is too small to tell from none, and taken as none. The fit misses the energies by 0.02 meV per spin, where those energies span 3.2 meV per spin.", "All of one atom's couplings add up to: Co +3.33 meV. In such a sum each counts as positive where it favours this order. In the model, parallel spins lie 3.2 meV per spin above this order, with the structure held.", "This order isn't quite stable in the model, but cooling it in UppASD finds nothing that is lower by a thousandth of its energy.", "In a classical Monte Carlo (UppASD) it orders at 2.4 K, against 13 K in mean field. In two directions or three the order has next to no stiffness against a slow twist, since its couplings are weak there, or cancel. The Monte Carlo's figure then rests on what little holds the order together, and on the shape of the sample that was simulated, so it isn't given as a value. Whether and where the real crystal orders would also depend on quantum fluctuations and on the anisotropy, which is left out.", "The magnons are from linear spin-wave theory without anisotropy. The long waves' speed in the slowest direction couldn't be settled."]}, "run_times": {"this_property": ["r²SCAN+U single point, 13 runs (spin-polarised): from 11 s (18 atoms, 48 k-points) to 27 s (36 atoms, 24 k-points) on 16 vCPUs (AMD EPYC), summing to 3.6 min.", "r²SCAN+U single point (18 atoms, 48 k-points, spin-polarised): 24 s on 4 vCPUs (AMD EPYC).", "UppASD, classical Heisenberg Monte Carlo temperature scan with the model's ground state and spin waves (4 spins and 20 couplings per cell, supercells of some thousands of spins): 55 s on 16 vCPUs (AMD EPYC).", "Together these used 74 vCPU-minutes."]}}